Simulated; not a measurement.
{"formula": "Sn2P2O7", "space_group": "P2_1/c", "property": "surface energy and band edges", "of": {"face": "(0 1 0)", "termination": "O, with O at 0.82 Å and Sn at 1.09 Å beneath it as cut"}, "method": {"name": "r²SCAN on a slab", "program": "dft"}, "notes": ["The cut breaks 5.7 Sn–O (2.11 Å) bonds per nm², for the two new faces together.", "The slab is bare and stoichiometric. A learned potential (PET-OMat) chose its cut and starting positions, from which r²SCAN relaxed it, with its middle held.", "The values leave out spin–orbit coupling.", "The remaining notes are on the crystal's structure and ground state.", "The gap in r²SCAN is typically 20 to 30% too narrow, by our tests."], "caution": "Some of these results are doubtful; see the notes after them.", "values": {"surface_energy_J_per_m2": null, "ionisation_energy_eV": null, "electron_affinity_eV": null}, "structure": {"cell": {"a": 5.227, "b": 9.661, "c": 7.443, "beta": 115.21}, "sites": [["Sn", "4e", 0.3535, 0.1178, 0.6408], ["P", "4e", 0.116, 0.6079, 0.3917], ["O", "2a", 0, 0, 0], ["O", "4e", 0.0846, 0.2302, 0.171], ["O", "4e", 0.1033, 0.5367, 0.2047], ["O", "4e", 0.4147, 0.6454, 0.5359]], "relaxed_in": "r²SCAN", "starting_structure": "a calculated one from the Materials Project", "slab": {"atoms": 66, "thickness_A": 29.0, "surface_cell": {"a": 5.23, "b": 7.04, "gamma": 73.0}}}, "ground_state": {"method": "r²SCAN", "program": "dft", "energy_above_hull_meV_per_atom": 16, "magnetic_order": "none"}, "notes_on_the_results": {"notes": ["More than 3.5 Å below the face, neighbouring atoms move 0.5 Å against each other as the slab relaxes, so it may no longer be a piece of this crystal. So its figures are unreliable, and none is given as a value.", "The remaining notes are on the crystal's structure and ground state.", "The crystal lies 16 meV per atom above another structure of this formula, a measured one (COD 4000542) in space group P-1."], "on_the_method": {"known_error": "None applies, since it gives no value."}}, "run_times": {"this_property": ["The learned potential PET-OMat, first guess at the structure, which DFT may not use (22 atoms): 10 s on 4 vCPUs (Intel Xeon).", "The learned potential PET-OMat, screening and relaxations of candidate slabs, 6 runs: from 2.4 min (at most 128 atoms, 1 face) to 10 min (at most 128 atoms, 14 faces) on 16 vCPUs (Intel Xeon), summing to 29 min.", "r²SCAN relaxation in a fixed cell, 6 runs (cell with vacuum): from 36 s (44 atoms, 8 k-points, 8 steps) to 88 s (110 atoms, 4 k-points, 10 steps) on 16 vCPUs (AMD EPYC), summing to 5.5 min.", "r²SCAN single point, 9 runs: from 11 s (44 atoms, 12 k-points, cell with vacuum) to 8.2 min (132 atoms, 33 k-points, cell with vacuum) on 16 vCPUs, summing to 12 min.", "r²SCAN single point, 4 runs (22 atoms): from 7 s (36 k-points) to 17 s (63 k-points) on 4 vCPUs (AMD EPYC), summing to 50 s.", "r²SCAN single point with band energies, 3 runs (cell with vacuum): from 51 s (66 atoms, 8 k-points, bands at 22 k-points) to 83 s (110 atoms, 9 k-points, bands at 12 k-points) on 16 vCPUs (AMD EPYC), summing to 3.5 min.", "r²SCAN single point with band energies, 2 runs (22 atoms, bands at 1 k-point): 9 s (18 k-points) and 11 s (24 k-points) on 4 vCPUs (AMD EPYC).", "HSE06 single point with band energies (22 atoms, 18 k-points, bands at 5 k-points): 26 s on 16 vCPUs (AMD EPYC).", "Together these used 14 vCPU-hours.", "These runs were for 4 cuts of its faces together."]}}